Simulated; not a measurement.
{"series": "Capture at the levels of As_Ge–Bi_Ge in germanium", "what_changes": "the charge", "about": "These values are gathered from the members' own records, and the series may have further members that aren't given here. A pair of members is compared in the methods that have both. The methods disagree on it if two put it in opposite orders, each by more than any stated margin, and it's otherwise too close to tell if one is within that margin. Signs are counted likewise. A percentage is null where the mean size is within the margin. Agreement between methods doesn't show that they're right.", "quantities": [{"quantity": "the level above the valence band, in eV", "methods_and_checks": ["DFT, in supercells of 120 to 224 sites, with the screened hybrid HSE06, r²SCAN with 1/ε∞ of exact exchange (DD-r²SCAN), the middle-range hybrid HISS and plain r²SCAN. Each has its own band edges and its own curves, along the line between the two charges' minima. A small v is a vacancy. HSE06's levels passed their lab check, missing 55 measured ones, mostly in Si, Ge and GaN, by 0.13 eV on average (10% of the gap), while HISS's and r²SCAN's failed it. HSE06's differences within a host missed by 0.14 eV, nearly their own mean size, its only three in oxides were about 0.4 eV too shallow, and no gate oxide or silicon nitride was checked."], "members": [{"member": "(+2/+1)", "note": "+1 is never the stable charge. Its own record has further notes.", "HSE06": 0.43, "DD-r²SCAN": 0.33, "r²SCAN": 0.18}, {"member": "(+1/0)", "note": "+1 is never the stable charge. Its own record has further notes. In As_Ge–Bi_Ge(0), As has left its site.", "DD-r²SCAN": 0.19, "HISS": 0.41, "r²SCAN": 0.07}]}, {"quantity": "the mean of the two charges' relaxation energies, in eV", "methods_and_checks": ["DFT, in supercells of 120 to 224 sites, with the screened hybrid HSE06, r²SCAN with 1/ε∞ of exact exchange (DD-r²SCAN), the middle-range hybrid HISS and plain r²SCAN. Each has its own band edges and its own curves, along the line between the two charges' minima. A small v is a vacancy. These missed their lab check: 20 in HSE06, mostly in GaN, were too large by 0.17 eV on average (53% of their mean), as an offset and not a factor, though changes within a host were good to 28%."], "members": [{"member": "(+2/+1)", "note": "+1 is never the stable charge. Its own record has further notes. HSE06's, DD-r²SCAN's and HISS's rest on an extended curve."}, {"member": "(+1/0)", "note": "+1 is never the stable charge. Its own record has further notes. In As_Ge–Bi_Ge(0), As has left its site. HSE06's, DD-r²SCAN's, HISS's and r²SCAN's rest on an extended curve."}]}, {"quantity": "the classical barrier to capturing an electron, in eV, where the level is in the gap and the curves give one under 2.5", "methods_and_checks": ["DFT, in supercells of 120 to 224 sites, with the screened hybrid HSE06, r²SCAN with 1/ε∞ of exact exchange (DD-r²SCAN), the middle-range hybrid HISS and plain r²SCAN. Each has its own band edges and its own curves, along the line between the two charges' minima. A small v is a vacancy. These missed their lab check: half of 16 in HSE06 were 0.12 to 2.3 eV where the measured activation energy is under 0.09, so a high one doesn't show that the real capture is slow."], "members": [{"member": "(+2/+1)", "note": "+1 is never the stable charge. Its own record has further notes. HSE06's is 0.2 to 0.3, by where the extension begins. HISS's rests on an extended curve."}, {"member": "(+1/0)", "note": "+1 is never the stable charge. Its own record has further notes. In As_Ge–Bi_Ge(0), As has left its site. HSE06's, DD-r²SCAN's, HISS's and r²SCAN's rest on an extended curve.", "HSE06": 0.0, "DD-r²SCAN": 0.0, "HISS": 0.01, "r²SCAN": 0.05}]}, {"quantity": "the classical barrier to capturing a hole, in eV, where the level is in the gap and the curves give one under 2.5", "methods_and_checks": ["DFT, in supercells of 120 to 224 sites, with the screened hybrid HSE06, r²SCAN with 1/ε∞ of exact exchange (DD-r²SCAN), the middle-range hybrid HISS and plain r²SCAN. Each has its own band edges and its own curves, along the line between the two charges' minima. A small v is a vacancy. These missed their lab check: half of 16 in HSE06 were 0.12 to 2.3 eV where the measured activation energy is under 0.09, so a high one doesn't show that the real capture is slow."], "members": [{"member": "(+2/+1)", "note": "+1 is never the stable charge. Its own record has further notes.", "HSE06": 0.09, "DD-r²SCAN": 0.04}, {"member": "(+1/0)", "note": "+1 is never the stable charge. Its own record has further notes. In As_Ge–Bi_Ge(0), As has left its site.", "HISS": 0.04}]}]}